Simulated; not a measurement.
{"formula": "Ti2TaBi", "space_group": "P4/mmm", "property": "orbital make-up of the electronic states", "method": {"name": "r²SCAN, with Löwdin's projections of the states", "program": "our DFT code", "known_error": "In our tests on 61 crystals, our DFT code and VASP agreed within 0.05 eV on a centre and 1 point on a share nine times in ten, but another choice of orbitals often changes a share by 10 to 60% of itself, and typically moves a centre by 0.1 eV, or by 0.3 for an early metal's d and 0.7 for a metal's p."}, "notes": ["Our DFT code projects the states on free atoms' orbitals, made orthogonal by Löwdin's method, and our own script averages over energy, so counts and shares are approximate.", "A shell's centre is the mean energy of the middle 80% of its filled states, over all its element's atoms, and its marks are the means around their 10% and 90% points. Its count includes its share of the bonds, so a formally empty shell has one too.", "Energies are from the Fermi level, and states are counted down to −17 eV. A shell may have gaps between its marks, so its centre is a mean and needn't be a level. Weight in a distant band can pull a mark far out, and the centre too.", "Densities of states are of both spins, and are converged to about 5%, except beside narrow peaks and in dips. Those at the Fermi level are averaged over about 0.1 eV, so beside a steep edge they take in its tail.", "The rest of the states lies in shells that aren't named, such as most elements' outer s, or in no orbital, as between the atoms. Most metals' empty p shells aren't projected on, so their neighbours' counts and shares take in part of that weight.", "These states are calculated without spin–orbit coupling, which would split Bi 6p and Ta 5d."], "structure": {"cell": {"a": 3.504, "c": 6.127}, "sites": [["Ti", "2g", 0, 0, 0.2358], ["Ta", "1c", 0.5, 0.5, 0], ["Bi", "1d", 0.5, 0.5, 0.5]], "relaxed_in": "r²SCAN", "starting_structure": "a calculated one from the Alexandria database"}, "values": {"filled_shells": {"Ti 3d": {"electrons_per_atom": 2.9, "centre_eV": -1.51, "lower_mark_eV": -3.9, "upper_mark_eV": -0.3}, "Ta 5d": {"electrons_per_atom": 4.2, "centre_eV": -1.6, "lower_mark_eV": -3.6, "upper_mark_eV": -0.6}, "Bi 6s": {"electrons_per_atom": 1.6, "centre_eV": -12.06, "lower_mark_eV": -13.1, "upper_mark_eV": -8.3}, "Bi 6p": {"electrons_per_atom": 3.6, "centre_eV": -3.91, "lower_mark_eV": -5.9, "upper_mark_eV": -1.3}}, "states_at_the_fermi_level_per_eV_per_atom": 0.75, "mean_states_per_eV_per_atom_in_ranges_from_the_fermi_level": {"−1.5 to 0 eV": 1.12, "−0.3 to 0 eV": 0.67, "0 to 0.3 eV": 0.85, "0 to 1.5 eV": 1.01}, "shares_at_the_fermi_level_percent": {"Ti 3d": 69, "Ta 5d": 17, "Bi 6p": 4, "Bi 6s": 1, "the rest": 9}, "states_at_the_fermi_level_per_eV_per_atom_of_its_element": {"Ti 3d": 1.03, "Ta 5d": 0.5, "Bi 6s": 0.035, "Bi 6p": 0.11}}, "ground_state": {"method": "r²SCAN", "program": "our DFT code", "energy_above_hull_meV_per_atom": 73, "magnetic_order": "none"}, "notes_on_the_results": {"notes": ["Within 1.5 eV of the Fermi level the density of states, per eV and atom and averaged over about 0.1 eV, is highest (1.74) at −1.00 eV. It stays above half of that from −1.53 to −0.63 eV, which reaches beyond those 1.5 eV. Within 1.5 eV of the Fermi level it is lowest (0.51) at +0.40 eV."]}, "run_times": {"this_property": ["Our DFT code, r²SCAN single point with density of states (4 atoms, 600 k-points, 3,971-point k-mesh for the density of states): 21 s on 4 vCPUs (AMD EPYC)."]}}